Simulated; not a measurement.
{"formula": "Ba3(BO3)(PO4)", "space_group": "P6_3mc", "property": "infrared spectrum", "method": {"name": "r²SCAN, from the harmonic vibrations at Γ and the Born charges", "program": "dft", "known_error": "In our tests of r²SCAN on 200 measured infrared and Raman lines of 41 crystals, half of the frequencies were within 1.6% and nine in ten within 7%, soft ones worst, but no intensity was compared with a measurement."}, "notes": ["By symmetry, the optical modes are 12E2, seen in Raman spectra alone; 9A1 + 11E1, seen in both Raman and infrared spectra; and 2A2 + 10B1 + 2B2, seen in neither.", "Only a few kinds of bond are examined in naming a mode's motion, so it may also stretch others.", "The lines are at their harmonic, transverse frequencies. Stability away from Γ wasn't calculated. Intensities are areas, averaged over directions and for a mole of the formula as it's written. A relative one has the largest as 100, and is null where symmetry forbids the line. Brackets give the direction of the field that is absorbed. Only the main shares of the kinetic energy are given.", "The remaining notes are on the crystal's structure and ground state.", "The gap in r²SCAN is typically 20 to 30% too narrow, by our tests."], "values": {"infrared_active_lines": 20, "strongest_line_cm-1": 1196, "its_intensity_km_per_mol": 2831, "total_intensity_km_per_mol": 7963, "highest_polar_longitudinal_frequency_cm-1": 1256, "lines": [{"frequency_cm-1": 37, "symmetry": "B2", "relative_intensity": null, "raman_active": false, "kinetic_energy": "O 100%", "motion": "turns PO₄ groups"}, {"frequency_cm-1": 38, "symmetry": "A2", "relative_intensity": null, "raman_active": false, "kinetic_energy": "O 100%", "motion": "turns PO₄ groups"}, {"frequency_cm-1": 44, "symmetry": "E2", "relative_intensity": null, "raman_active": true, "kinetic_energy": "Ba 76%, O 23%"}, {"frequency_cm-1": 49, "symmetry": "E1 (⊥ c)", "relative_intensity": 2, "raman_active": true, "kinetic_energy": "O 71%, Ba 27%", "motion": "turns PO₄ groups"}, {"frequency_cm-1": 55, "symmetry": "E2", "relative_intensity": null, "raman_active": true, "kinetic_energy": "Ba 78%, O 18%"}, {"frequency_cm-1": 66, "symmetry": "E2", "relative_intensity": null, "raman_active": true, "kinetic_energy": "O 75%"}, {"frequency_cm-1": 91, "symmetry": "E1 (⊥ c)", "relative_intensity": 2, "raman_active": true, "kinetic_energy": "Ba 78%, O 20%"}, {"frequency_cm-1": 92, "symmetry": "B1", "relative_intensity": null, "raman_active": false, "kinetic_energy": "Ba 83%"}, {"frequency_cm-1": 99, "symmetry": "E1 (⊥ c)", "relative_intensity": 1, "raman_active": true, "kinetic_energy": "Ba 61%, O 28%"}, {"frequency_cm-1": 101, "symmetry": "B1", "relative_intensity": null, "raman_active": false, "kinetic_energy": "Ba 86%"}, {"frequency_cm-1": 107, "symmetry": "A1 (∥ c)", "relative_intensity": 2, "raman_active": true, "kinetic_energy": "Ba 92%"}, {"frequency_cm-1": 112, "symmetry": "E2", "relative_intensity": null, "raman_active": true, "kinetic_energy": "Ba 89%"}, {"frequency_cm-1": 123, "symmetry": "E2", "relative_intensity": null, "raman_active": true, "kinetic_energy": "O 59%, Ba 26%"}, {"frequency_cm-1": 126, "symmetry": "E1 (⊥ c)", "relative_intensity": 15, "raman_active": true, "kinetic_energy": "O 46%, Ba 43%"}, {"frequency_cm-1": 129, "symmetry": "B1", "relative_intensity": null, "raman_active": false, "kinetic_energy": "Ba 97%"}, {"frequency_cm-1": 139, "symmetry": "A1 (∥ c)", "relative_intensity": 0, "raman_active": true, "kinetic_energy": "Ba 99%"}, {"frequency_cm-1": 174, "symmetry": "A1 (∥ c)", "relative_intensity": 21, "raman_active": true, "kinetic_energy": "O 51%, Ba 35%"}, {"frequency_cm-1": 176, "symmetry": "E2", "relative_intensity": null, "raman_active": true, "kinetic_energy": "O 84%", "motion": "turns BO₃ groups"}, {"frequency_cm-1": 177, "symmetry": "E1 (⊥ c)", "relative_intensity": 13, "raman_active": true, "kinetic_energy": "O 85%", "motion": "turns BO₃ groups"}, {"frequency_cm-1": 204, "symmetry": "E1 (⊥ c)", "relative_intensity": 16, "raman_active": true, "kinetic_energy": "O 84%"}, {"frequency_cm-1": 205, "symmetry": "E2", "relative_intensity": null, "raman_active": true, "kinetic_energy": "O 84%"}, {"frequency_cm-1": 208, "symmetry": "B2", "relative_intensity": null, "raman_active": false, "kinetic_energy": "O 100%", "motion": "turns BO₃ groups"}, {"frequency_cm-1": 208, "symmetry": "A2", "relative_intensity": null, "raman_active": false, "kinetic_energy": "O 100%", "motion": "turns BO₃ groups"}, {"frequency_cm-1": 223, "symmetry": "A1 (∥ c)", "relative_intensity": 0, "raman_active": true, "kinetic_energy": "O 71%, P 15%", "motion": "shifts BO₃ groups"}, {"frequency_cm-1": 237, "symmetry": "B1", "relative_intensity": null, "raman_active": false, "kinetic_energy": "O 54%, P 31%", "motion": "shifts PO₄ groups"}, {"frequency_cm-1": 266, "symmetry": "B1", "relative_intensity": null, "raman_active": false, "kinetic_energy": "O 59%, Ba 20%, B 19%", "motion": "shifts BO₃ groups"}, {"frequency_cm-1": 400, "symmetry": "E2", "relative_intensity": null, "raman_active": true, "kinetic_energy": "O 100%", "motion": "bends PO₄ groups"}, {"frequency_cm-1": 400, "symmetry": "E1 (⊥ c)", "relative_intensity": 0, "raman_active": true, "kinetic_energy": "O 100%", "motion": "bends PO₄ groups"}, {"frequency_cm-1": 548, "symmetry": "E2", "relative_intensity": null, "raman_active": true, "kinetic_energy": "O 75%, P 25%", "motion": "bends PO₄ groups"}, {"frequency_cm-1": 548, "symmetry": "E1 (⊥ c)", "relative_intensity": 11, "raman_active": true, "kinetic_energy": "O 75%, P 25%", "motion": "bends PO₄ groups"}, {"frequency_cm-1": 573, "symmetry": "E1 (⊥ c)", "relative_intensity": 2, "raman_active": true, "kinetic_energy": "O 92%", "motion": "bends BO₃ groups"}, {"frequency_cm-1": 573, "symmetry": "E2", "relative_intensity": null, "raman_active": true, "kinetic_energy": "O 92%", "motion": "bends BO₃ groups"}, {"frequency_cm-1": 590, "symmetry": "A1 (∥ c)", "relative_intensity": 5, "raman_active": true, "kinetic_energy": "O 73%, P 26%", "motion": "bends PO₄ groups"}, {"frequency_cm-1": 597, "symmetry": "B1", "relative_intensity": null, "raman_active": false, "kinetic_energy": "O 80%, P 20%", "motion": "bends PO₄ groups"}, {"frequency_cm-1": 750, "symmetry": "A1 (∥ c)", "relative_intensity": 4, "raman_active": true, "kinetic_energy": "B 78%, O 22%", "motion": "bends BO₃ groups"}, {"frequency_cm-1": 757, "symmetry": "B1", "relative_intensity": null, "raman_active": false, "kinetic_energy": "B 76%, O 24%", "motion": "bends BO₃ groups"}, {"frequency_cm-1": 903, "symmetry": "A1 (∥ c)", "relative_intensity": 0, "raman_active": true, "kinetic_energy": "O 100%", "motion": "stretches B–O symmetrically"}, {"frequency_cm-1": 903, "symmetry": "B1", "relative_intensity": null, "raman_active": false, "kinetic_energy": "O 100%", "motion": "stretches B–O symmetrically"}, {"frequency_cm-1": 944, "symmetry": "A1 (∥ c)", "relative_intensity": 0, "raman_active": true, "kinetic_energy": "O 100%", "motion": "stretches P–O symmetrically"}, {"frequency_cm-1": 945, "symmetry": "B1", "relative_intensity": null, "raman_active": false, "kinetic_energy": "O 100%", "motion": "stretches P–O symmetrically"}, {"frequency_cm-1": 1031, "symmetry": "E1 (⊥ c)", "relative_intensity": 51, "raman_active": true, "kinetic_energy": "O 56%, P 44%", "motion": "stretches P–O antisymmetrically"}, {"frequency_cm-1": 1031, "symmetry": "E2", "relative_intensity": null, "raman_active": true, "kinetic_energy": "O 56%, P 44%", "motion": "stretches P–O antisymmetrically"}, {"frequency_cm-1": 1060, "symmetry": "A1 (∥ c)", "relative_intensity": 36, "raman_active": true, "kinetic_energy": "O 57%, P 42%", "motion": "stretches P–O antisymmetrically"}, {"frequency_cm-1": 1107, "symmetry": "B1", "relative_intensity": null, "raman_active": false, "kinetic_energy": "O 57%, P 42%", "motion": "stretches P–O antisymmetrically"}, {"frequency_cm-1": 1196, "symmetry": "E2", "relative_intensity": null, "raman_active": true, "kinetic_energy": "B 77%, O 23%", "motion": "stretches B–O antisymmetrically"}, {"frequency_cm-1": 1196, "symmetry": "E1 (⊥ c)", "relative_intensity": 100, "raman_active": true, "kinetic_energy": "B 77%, O 23%", "motion": "stretches B–O antisymmetrically"}]}, "structure": {"cell": {"a": 5.521, "c": 14.723}, "sites": [["Ba", "2a", 0, 0, 0], ["Ba", "2b", "1/3", "2/3", 0.1213], ["Ba", "2b", "1/3", "2/3", 0.8374], ["B", "2b", "1/3", "2/3", 0.4787], ["P", "2a", 0, 0, 0.2231], ["O", "2a", 0, 0, 0.3276], ["O", "6c", 0.1511, 0.8489, 0.6866], ["O", "6c", 0.4786, 0.5214, 0.478]], "relaxed_in": "r²SCAN", "starting_structure": "a calculated one from the Materials Project"}, "ground_state": {"method": "r²SCAN", "program": "dft", "energy_above_hull_meV_per_atom": 29, "magnetic_order": "none"}, "notes_on_the_results": {"notes": ["The Born charges, as means over directions and each element's atoms, are 2.70 for Ba, 2.07 for B, 3.08 for P and −1.89 for O. A line's dipole needn't follow from the mean Born charges, since their principal values run from 0.24 to 2.99 for B and from −3.06 to −1.25 for O."]}, "run_times": {"this_property": ["r²SCAN DFPT Γ-point phonons, permittivity and Born charges with their ground state (24 atoms, 32 k-points, further k-points of its own for the field's response): 93 s on 16 vCPUs (AMD EPYC)."]}}